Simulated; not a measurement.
{"formula": "SrSe3", "space_group": "P-42_1m", "property": "vacancy", "of": {"defect": "Sr vacancy", "charge": 0}, "method": {"name": "r²SCAN+rVV10 supercell, relaxed in a fixed cell", "program": "dft", "known_error": "In 25 pure metals the vacancy's energy was 0.3 eV from the measured one on average and up to 1.1 eV off, and five vacancies other than O's in compounds with a gap were 0.2 to 1.1 eV too low; no alloy or metallic compound was checked, and of magnetic compounds only two oxides, whose O vacancies were 0.3 and 0.9 eV too high."}, "notes": ["It is in a supercell of 64 atoms that repeats every 12.9 Å.", "In the compound the chemical potential of Sr is at most its element's, and wherever it is lower, the vacancy costs less by as much.", "Only the neutral defect was calculated, though in a crystal with a gap a charged one may cost less.", "The remaining notes are on the crystal's structure and ground state.", "The gap in r²SCAN+rVV10 is typically 20 to 30% too narrow, by our tests."], "caution": "The crystal's structure or ground state is in some doubt; see the notes after the results.", "values": {"formation_energy_with_its_atom_put_in_its_element_eV": 6.39, "the_same_with_no_atom_moved_eV": 6.52, "element_as": "fcc Sr (space group Fm-3m, ferromagnetic in r²SCAN+rVV10, unlike the real metal; the moments lower that metal by about 8 meV per Sr atom)", "change_of_net_moment_muB": null}, "structure": {"cell": {"a": 7.146, "c": 4.016}, "sites": [["Sr", "2a", 0, 0, 0], ["Se", "2c", 0, 0.5, 0.1587], ["Se", "4e", 0.1972, 0.6972, 0.4877]], "relaxed_in": "r²SCAN+rVV10", "starting_structure": "a calculated one from the Alexandria database"}, "ground_state": {"method": "r²SCAN+rVV10", "program": "dft", "energy_above_hull_meV_per_atom": 32, "magnetic_order": "none"}, "notes_on_the_results": {"notes": ["Relaxing moves the nearest atoms: 12 Se by 0.01 Å outwards on average.", "It has a moment of 1.41 μB. This cell's electrons don't divide between the spins in whole numbers, as a lone defect's would, so its moment is unsure. The crystal's gap in r²SCAN+rVV10 is 1.38 eV, and the vacancy leaves 2.0 empty states about 0.1 eV above the valence band.", "A learned potential (PET-OMat) gave DFT its first guess, and found no other low minimum by pushing the atoms around this vacancy. Four further starting structures for DFT had a new bond between two of the vacancy's anions. Those gave no clearly lower form.", "The remaining notes are on the crystal's structure and ground state.", "Learned potentials relaxed some other structures of this formula and put them higher, and DFT didn't calculate them, so one may still be lower."]}, "run_times": {"this_property": ["The learned potential PET-OMat, relaxations of a supercell with a vacancy (63 atoms, 1 defect position): 28 s on 16 vCPUs (AMD EPYC).", "r²SCAN+rVV10 relaxation in a fixed cell, 11 runs (4 k-points): from 26 s (64 atoms, 4 steps) to 63 s (63 atoms, 10 steps) on 16 vCPUs (AMD EPYC), summing to 8.1 min.", "r²SCAN+rVV10 single point, 22 runs (63 atoms, spin-polarised): from 34 s to 2.2 min (both of those: 4 k-points) on 16 vCPUs, summing to 20 min.", "r²SCAN+rVV10 single point, 2 runs (8 atoms): 7 s (128 k-points) and 8 s (32 k-points) on 4 vCPUs (AMD EPYC).", "Together these used 7.7 vCPU-hours.", "Its runs, timed or not, include those on the perfect crystal, but not any shared ones behind its element's energy."]}}